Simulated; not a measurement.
{"formula": "InSb", "space_group": "F-43m", "property": "a dopant's or impurity's charge states, levels and formation energy", "of": {"defect": "C on Sb's site"}, "series": ["Guests on Sb's site in InSb (F-43m)", "C on Sb's site in different crystals"], "results": {"r²SCAN+rVV10": {"method": {"name": "r²SCAN+rVV10 supercell at one k-point, searched from several starting structures in PBEsol, corrected for its size, and set against HSE06's band edges, with the energies of the states that are stable or nearly so from a larger supercell of 128 atoms at four k-points", "program": "VASP 6.6.1 for the supercells and the alignment of the band edges, and our DFT code for the host's permittivities, gap in HSE06 and competing phases, with our own scripts for the search, the relaxations and the size correction", "known_error": "As it's run here, 23 levels of single acceptors were 0.20 eV from measured ones on average, or 48% of their mean depth, and mostly too deep. It gave no value for 1 more, which may be the harder ones. For impurities of all sorts it missed our pass mark in Ge, since it lacked over a fifth of the levels and it often mistook the change from one guest to another: 29 levels were 24% of the gap off on average, and mostly too high. The tests of the method as it's run here weren't blind: the calculation, and our rules for which values count, were refined after results on those cases had been seen, though nothing was fitted to them. With earlier builds and no larger supercell, a blind test missed our pass mark on 15 acceptors, whose depths were 0.20 eV from measured ones on average (75% of the mean depth), and mostly too large. Formation energies were checked only for 8 interstitial 3d metals in Si, and were 0.43 eV (16%) from measured ones on average, and mostly too low.", "formation_energies": "They are VASP's, all raised by 0.05 eV, which is our DFT code's difference from it on single points at a charge of −1, each with its own elements. That is because VASP's PAW files here are lighter."}, "values": {"host_band_gap_in_HSE06_eV": 0.36, "stable_charges": [0, -1], "transition_levels": [{"charges": "0/-1", "rests_on": "a hydrogen-like model with r²SCAN's band mass", "above_valence_band_eV": 0.02, "below_conduction_band_eV": 0.34, "kind": "shallow acceptor"}], "formation_energy_with_fermi_level_at_valence_band_top_eV": {"0": 3.14, "-1": 3.16}, "formation_energy_with_fermi_level_in_mid_gap_eV": 2.98, "growth_for_these_energies": {"favours_the_defect": "most", "chemical_potentials_from_elements_at_0_K_eV": {"C": 0.0, "Sb": -0.41}, "in_equilibrium_with": ["elemental C", "elemental In"]}}, "bader_charges": {"method": "Bader's partition of r²SCAN+rVV10's density in our DFT code, on VASP's structures and spins, in units of e. They are usually much smaller than formal charges.", "by_the_cell's_charge": {"−1": {"guest": -1.29, "atom_that_it_replaces": -0.53, "nearest_neighbours": [{"element": "In", "count": 4, "mean_charge": 0.74, "in_the_perfect_crystal": 0.53}]}}}, "second_code": {"method": "Our DFT code repeated the stable states in r²SCAN+rVV10 as single points on VASP's structures and spins, with its own PAW files and its own energies of the elements. It then searched each for a lower electronic state, with the spin free and the atoms held. The structures, the band edges, any change in a larger supercell and any hydrogen-like estimate are taken from the first calculation, so those aren't checked.", "formation_energy_from_the_elements_in_mid_gap": {"VASP_eV": 3.33, "dft_eV": 3.38, "difference_as_percent": 1.6}, "search_by_charge": {"−1": "It found no state more than 0.05 eV lower."}}}, "HSE06": {"method": {"name": "HSE06 supercell at one k-point, with the atoms relaxed from where r²SCAN+rVV10 left them after a search in PBEsol, and corrected for its size, with r²SCAN+rVV10's changes of energy in a larger supercell of 128 atoms at four k-points", "program": "Our DFT code, after the semilocal runs in VASP 6.6.1, with our own scripts for the search, the relaxations and the size correction", "known_error": "As it's run here, 22 levels of single acceptors were 0.12 eV from measured ones on average, or 29% of their mean depth. It gave no value for 2 more, which may be the harder ones. For impurities of all sorts it missed our pass mark in Ge, since it lacked over a fifth of the levels and it often mistook the change from one guest to another: 30 levels were 24% of the gap off on average, and mostly too high. The tests of the method as it's run here weren't blind: the calculation, and our rules for which values count, were refined after results on those cases had been seen, though nothing was fitted to them."}, "values": {"host_band_gap_eV": 0.36, "stable_charges": [0, -1], "transition_levels": [{"charges": "0/-1", "rests_on": "a hydrogen-like model with r²SCAN's band mass", "above_valence_band_eV": 0.02, "below_conduction_band_eV": 0.34, "kind": "shallow acceptor"}]}}, "DD-RSH-CAM": {"method": {"name": "DD-RSH-CAM supercell at one k-point, with the atoms relaxed from where r²SCAN+rVV10 left them after a search in PBEsol, and corrected for its size, with r²SCAN+rVV10's changes of energy in a larger supercell of 128 atoms at four k-points", "program": "Our DFT code, after the semilocal runs in VASP 6.6.1, with our own scripts for the search, the relaxations and the size correction", "known_error": "As it's run here, 20 levels of single acceptors were 0.53 eV from measured ones on average, or 122% of their mean depth, and mostly too deep. We count that as a miss. It gave no value for 4 more, which may be the harder ones. For impurities of all sorts it missed our pass mark in Ge, since it lacked over a fifth of the levels and it often mistook the change from one guest to another: 30 levels were 23% of the gap off on average, and mostly too high. The tests of the method as it's run here weren't blind: the calculation, and our rules for which values count, were refined after results on those cases had been seen, though nothing was fitted to them."}, "values": {"host_band_gap_eV": 0.44, "stable_charges": [0, -1], "transition_levels": [{"charges": "0/-1", "rests_on": "a hydrogen-like model with r²SCAN's band mass", "above_valence_band_eV": 0.02, "below_conduction_band_eV": 0.42, "kind": "shallow acceptor"}]}}}, "agreement": "The functionals r²SCAN+rVV10, HSE06 and DD-RSH-CAM agree that this defect can turn negative (an acceptor level), and that it is stable at a charge of 0 and −1. A level counts here however deep it is, and needn't dope the crystal. The one level that can be compared is (0/−1): r²SCAN+rVV10, HSE06 and DD-RSH-CAM make it shallow by the same hydrogen-like model, and differ by 1% of the gap. These results aren't independent: the hybrids start from r²SCAN+rVV10's structures and spins, or from each other's, and try no other charge, and r²SCAN+rVV10 takes HSE06's band edges.", "formation_energy_from_the_elements_in_mid_gap": {"about": "The guest comes from its element at 0 K, and any atom that it replaces returns to its own, so no compound limits their chemical potentials. The Fermi level is in the middle of HSE06's gap, and each method has its own lowest charge there. The elements have r²SCAN's structures and magnetic orders in each method, but for weak moments and moves worth under 0.05 eV, and any change that r²SCAN found in a larger supercell is added in each. Unless it's noted otherwise, the r²SCAN and rev-vdW-DF2 values are VASP's, shifted by our DFT code's difference from it on single points in r²SCAN. The HSE06 value comes from the same code and supercells as its levels, with no dispersion forces. The rev-vdW-DF2 value comes from single points in VASP on r²SCAN's structures and spins, at each charge within 0.5 eV of the lowest in r²SCAN. HSE06's and rev-vdW-DF2's formation energies haven't been checked against measurements.", "r²SCAN+rVV10": {"program": "VASP, shifted towards our DFT code", "charge": -1, "energy_eV": 3.38}, "HSE06": {"program": "our DFT code", "charge": -1, "energy_eV": 3.59, "by_charge_with_fermi_level_at_valence_band_top_eV": {"−1": 3.77}}, "rev-vdW-DF2": {"program": "VASP, shifted towards our DFT code", "charge": -1, "energy_eV": 2.86}, "agreement": {"on_the_sign": "they agree", "spread_eV": 0.73, "spread_as_percent_of_the_mean_size": 22}}, "explaining_quantities": {"about": "These are for the first supercell, and the charges that came out stable, except those whose energy is only an estimate. Each functional relaxes from the last one's structure, and stops once it's predicted to gain under 8 meV more (16 in r²SCAN, after its first step), so distances may be a few hundredths of an Å off its own minimum, or still the last one's. One k-point can split bonds that should be equal, by as much as 6% for a soft centre in a narrow gap, and so a splitting of that size doesn't show a real distortion. A guest's move off its site may be false too. Orbitals are Kohn–Sham ones at the supercell's one k-point, which misses the band edges, and count from that functional's own valence-band top with no correction for the cell's charge, so they aren't transition levels. The nearest atoms needn't all be bonded.", "host_band_edges_on_r²SCAN+rVV10's_structure_with_the_mean_potentials_aligned": {"r²SCAN+rVV10": {"valence_band_top_eV": 0.0, "conduction_band_bottom_eV": 0.11}, "HSE06": {"valence_band_top_eV": -0.2, "conduction_band_bottom_eV": 0.16}}, "host_static_permittivity_in_HSE06_principal_values": [16.0, 16.0, 16.0], "r²SCAN+rVV10": {"moments_and_shares": "within VASP's atomic spheres", "nearest_atoms_of_the_replaced_atom_Å": {"In": [2.82, 2.82, 2.82, 2.82]}, "by_charge": {"-1": {"no_atom_moved_in_this_functional": true, "nearest_atoms_Å": {"In": [2.29, 2.29, 2.3, 2.3]}, "guest_off_its_site_Å": 0.02, "largest_move_of_a_host_atom_Å": 0.54, "the_cell's_moment_μB": 0, "highest_filled_orbital": {"eV": -0.08, "percent_on_the_guest": 2}, "lowest_empty_orbital": {"eV": 0.85, "percent_on_the_guest": 11}}}}, "HSE06": {"moments_and_shares": "Hirshfeld's and Voronoi's, in our DFT code", "nearest_atoms_of_the_replaced_atom_Å": {"In": [2.82, 2.82, 2.82, 2.82]}, "by_charge": {"-1": {"nearest_atoms_Å": {"In": [2.28, 2.28, 2.29, 2.29]}, "guest_off_its_site_Å": 0.01, "largest_move_of_a_host_atom_Å": 0.54, "the_cell's_moment_μB": 0, "highest_filled_orbital": {"eV": -0.13, "percent_on_the_guest": 2}, "lowest_empty_orbital": {"eV": 1.23, "percent_on_the_guest": 10}}}}, "DD-RSH-CAM": {"moments_and_shares": "Hirshfeld's and Voronoi's, in our DFT code", "nearest_atoms_of_the_replaced_atom_Å": {"In": [2.82, 2.82, 2.82, 2.82]}, "by_charge": {"-1": {"no_atom_moved_in_this_functional": true, "nearest_atoms_Å": {"In": [2.29, 2.29, 2.3, 2.3]}, "guest_off_its_site_Å": 0.02, "largest_move_of_a_host_atom_Å": 0.54, "the_cell's_moment_μB": 0, "highest_filled_orbital": {"eV": -0.11, "percent_on_the_guest": 2}, "lowest_empty_orbital": {"eV": 1.21, "percent_on_the_guest": 10}}}}}, "structure": {"host": {"relaxed_in": "r²SCAN+rVV10", "relaxed_by": "our DFT code", "cell": {"a": 6.521}, "sites": [["In", "4a", 0, 0, 0], ["Sb", "4c", 0.25, 0.25, 0.25]], "starting_structure": "a measured one from the Crystallography Open Database"}, "defect_in_r²SCAN+rVV10": {"supercell_vectors_Å": [[9.781, 0.0, -9.781], [0.0, 9.781, -9.781], [9.781, 9.781, 0.0]], "the_16_nearest_atoms_from_the_guest_by_charge_Å": {"-1": [["In", -1.34, 1.3, 1.33], ["In", 1.33, 1.3, -1.33], ["In", -1.31, -1.35, -1.32], ["In", 1.32, -1.35, 1.31], ["Sb", -0.06, 3.17, 3.18], ["Sb", 3.19, 3.17, -0.07], ["Sb", -3.18, -0.06, -3.18], ["Sb", 3.18, -0.07, 3.17], ["Sb", -3.19, 3.17, 0.06], ["Sb", 0.06, 3.17, -3.19], ["Sb", -3.18, -3.2, -0.03], ["Sb", -3.19, 0.02, 3.18], ["Sb", 3.18, -3.2, 0.02], ["Sb", 0.03, -3.2, 3.18], ["Sb", 3.19, 0.02, -3.19], ["Sb", -0.03, -3.2, -3.18]]}}}, "notes": {"on all the methods": ["Charges from +1 to −3 were calculated, in a supercell of 54 atoms whose images lie 13.8 Å apart. There, at one mean-value k-point, away from Γ, VASP relaxed 22 defect structures with PBEsol, and then, with r²SCAN+rVV10, the best at each charge that the defect held. A relaxation stops, often at its first step in the second functional, once it is predicted to gain under 4 meV more in the first or 8 meV in the second (16 after its first step), and that gain is counted. One that runs out of steps may have up to 50 meV left. The size correction (after Kumagai and Oba) uses a static permittivity of 16.0, from our DFT code's perturbation theory with HSE06. That permittivity may not be converged. Of the structures in PBEsol, 4 began from random distortions, at a charge of −1. Where PBEsol left other forms near the best there, the lowest few were relaxed in r²SCAN+rVV10 too. Last, one in PBEsol began from the best structure of a nearby charge. That stage found no clearly lower state that is counted. Its best at −2 and −3 was so far from stable in PBEsol that it was taken no further.", "At a charge of −1, it has 4 In at 2.29 Å, where Sb had 4 In at 2.82 Å.", "Only the nearest neighbours are listed, so longer bonds may be left out.", "Every value leaves out spin–orbit coupling.", "The host was relaxed with its symmetry kept. On a coarser k-mesh that both codes took, VASP's gap with the supercell's PAW files differs from our DFT code's in HSE06 by +0.021 eV (+5.8%), and in DD-RSH-CAM by +0.098 eV (+22.5%). The conduction-band bottom is set by our DFT code's gap, so depths below it from VASP's cells would change by as much against VASP's own.", "DD-RSH-CAM's share of exact exchange comes from the electronic permittivity in HSE06, since r²SCAN nearly closes the gap, and wasn't made self-consistent. Fitted to the screening in the random-phase approximation on r²SCAN's bands, its inverse range is 1.12 Å⁻¹.", "Spin–orbit coupling closes the host's gap in r²SCAN, or nearly does, and may invert its bands, so that gap's change may understate how far the edges move.", "The search can still miss a lower structure. In 91 settled defects of a random sample, twelve further random starting structures at each charge that they held lowered the least energy at some Fermi level by over 0.1 eV in 11, in r²SCAN's first supercell. The median of those falls was 0.4 eV (17% of the gap), and the largest 1.9 eV. Counting unstable charges too, 27 of 424 states fell by over 0.1 eV. This record's values include no such further random structures.", "To scale any error here, 0.1 eV is 28% of this crystal's gap in HSE06. The tests and other runs of ours that the methods' notes cite mostly used earlier builds of the programs."], "on r²SCAN+rVV10": ["Aligned by the mean electrostatic potential, HSE06's valence-band top lies 0.20 eV below r²SCAN+rVV10's, and its conduction-band bottom 0.05 eV above r²SCAN+rVV10's, whose gap is 0.11 eV with the supercell's settings. Spin–orbit coupling is left out, and may narrow that gap by up to a few tenths of an eV. Unless it is said below, a deep level stays put while those edges move, so its depth changes by that edge's shift.", "With r²SCAN+rVV10, VASP also relaxed the states that are stable or nearly so in a larger supercell, of 128 atoms whose images lie 18.4 Å apart, and corrected them likewise. That changed their energies by −0.20 eV at −1. In that cell they and the perfect crystal were last relaxed with four k-points in place of one, which by itself changed their energies by up to 0.01 eV. The results include those changes, while the structures are the first cell's. Any other charge takes the change of the nearest one that was repeated. Counting from the valence-band top, the first cell alone gave (0/−1) shallow, about 0.016 eV from the valence-band top by a hydrogen-like model. A still larger cell might move the formation energy by up to as much again, either way.", "The level (0/−1) is shallow: no deeper state of its hole was found by a search that began in PBEsol, and a hydrogen-like model with a calculated band mass of 0.31 free-electron masses binds it by roughly 0.016 eV.", "With the Fermi level at the valence-band top, the formation energy is 4.90 eV at a charge of +1. By these runs that charge is never stable, and in a larger cell the defect may not keep it.", "The chemical potentials rest on energies at 0 K in r²SCAN+rVV10, by our DFT code, of the elements, the host and any competing phases, each relaxed within its symmetry and searched for lower magnetic states in small cells. Those phases were picked from lists of known and predicted crystals by earlier calculations and learned potentials' estimates, so one may have been missed. Unmeasured cells that seem to be only the host with a little of the guest weren't counted."], "on HSE06": ["Our DFT code then relaxed the perfect cell and four of the defect's structures in HSE06, on the same lattice but without dispersion forces. The perfect cell's atoms hardly moved. The valence-band top is the perfect cell's highest level, moved by HSE06's step from its k-point to the true top, and the gap of 0.4 eV is HSE06's by our DFT code. Spin–orbit coupling is left out, and may narrow that gap by up to a few tenths of an eV.", "At each structure's end our DFT code searched for a lower electronic state, with the net spin free. The atoms were held in that search, so it can miss a state that is lower only once they have moved. For the states that count it found none more than 0.03 eV lower.", "With r²SCAN+rVV10, VASP also relaxed the states that are stable or nearly so in a larger supercell, of 128 atoms whose images lie 18.4 Å apart, and corrected them likewise. That changed their energies by −0.20 eV at −1. In that cell they and the perfect crystal were last relaxed with four k-points in place of one, which by itself changed their energies by up to 0.01 eV. HSE06 wasn't run in that cell, and its energies at those charges are given the same changes. Any other charge takes the change of the nearest one that was repeated.", "As the Fermi level rises through the gap, the defect's charge goes from 0 to −1. (0/−1) is shallow: no deeper state of its hole was found, and a hydrogen-like model with a calculated band mass of 0.31 free-electron masses binds it by roughly 0.016 eV. No positive state was found to be stable in the gap.", "Counting from the valence-band top, the study from r²SCAN+rVV10's energies, in the same gap, has (0/−1) shallow, about 0.016 eV from the valence-band top by a hydrogen-like model.", "The defect's own relaxation in HSE06 gained 0.03 eV at +1, 0.02 eV at 0 and 0.01 eV at −1.", "These further numbers aren't settled. Another state at a charge of 0 isn't counted, since some of the charge is in a band. If it is counted, then by HSE06's own states, at +1, 0 and −1, (0/−1) lies 0.03 eV above the valence-band top. The energy of so spread a hole depends on the cell. At its one k-point, the perfect crystal's highest filled level lies 0.17 eV below the valence-band top, and the hole gains up to 0.07 eV by exchange with itself.", "A shallow level's depth isn't the hybrid's own, since the model takes the mass and permittivity that the study in r²SCAN used."], "on DD-RSH-CAM": ["Our DFT code then relaxed the perfect cell and four of the defect's structures in DD-RSH-CAM, on the same lattice but without dispersion forces. The perfect cell's atoms hardly moved. The valence-band top is the perfect cell's highest level, moved by DD-RSH-CAM's step from its k-point to the true top, and the gap of 0.4 eV is DD-RSH-CAM's by our DFT code. Spin–orbit coupling is left out, and may narrow that gap by up to a few tenths of an eV. DD-RSH-CAM's share of exact exchange falls from 100% at short range to 7% at long range, which is the inverse of the crystal's electronic permittivity, and is half way between at 0.4 Å.", "At each structure's end our DFT code searched for a lower electronic state, with the net spin free. The atoms were held in that search, so it can miss a state that is lower only once they have moved. For the states that count it found none more than 0.03 eV lower.", "With r²SCAN+rVV10, VASP also relaxed the states that are stable or nearly so in a larger supercell, of 128 atoms whose images lie 18.4 Å apart, and corrected them likewise. That changed their energies by −0.20 eV at −1. In that cell they and the perfect crystal were last relaxed with four k-points in place of one, which by itself changed their energies by up to 0.01 eV. DD-RSH-CAM wasn't run in that cell, and its energies at those charges are given the same changes. Any other charge takes the change of the nearest one that was repeated.", "As the Fermi level rises through the gap, the defect's charge goes from 0 to −1. (0/−1) is shallow: no deeper state of its hole was found, and a hydrogen-like model with a calculated band mass of 0.31 free-electron masses binds it by roughly 0.016 eV. No positive state was found to be stable in the gap.", "Counting from the valence-band top, the study from r²SCAN+rVV10's energies, in HSE06's gap of 0.4 eV, has (0/−1) shallow, about 0.016 eV from the valence-band top by a hydrogen-like model.", "The defect's own relaxation in DD-RSH-CAM gained 0.01 eV at +1, 0.01 eV at 0 and 0.00 eV at −1.", "These further numbers aren't settled. Another state at a charge of 0 isn't counted, since some of the charge is in a band. If it is counted, then by DD-RSH-CAM's own states, at +1, 0 and −1, (0/−1) lies 0.09 eV above the valence-band top. The energy of so spread a hole depends on the cell. At its one k-point, the perfect crystal's highest filled level lies 0.15 eV below the valence-band top, and the hole gains up to 0.11 eV by exchange with itself.", "A shallow level's depth isn't the hybrid's own, since the model takes the mass and permittivity that the study in r²SCAN used."]}, "run_times": ["HSE06 single point, with a search for lower states, in our DFT code (54 atoms): 318 s on 8 vCPUs (AMD EPYC).", "HSE06 relaxation, with a search for lower states, in our DFT code, 5 runs (54 atoms): 231 to 1,324 s each on 8 vCPUs (AMD EPYC, Intel Xeon).", "HSE06 band edges of the host in our DFT code (2 atoms): 9 s on 16 vCPUs (Intel Xeon).", "DD-RSH-CAM single point, with a search for lower states, in our DFT code (54 atoms): 512 s on 8 vCPUs (AMD EPYC).", "DD-RSH-CAM relaxation, with a search for lower states, in our DFT code, 5 runs (54 atoms): 279 to 1,394 s each on 8 vCPUs (AMD EPYC, Intel Xeon).", "DD-RSH-CAM band edges of the host in our DFT code (2 atoms): 11 s on 16 vCPUs (Intel Xeon).", "HSE06 single point of a reference in our DFT code, 2 runs (2 to 4 atoms): 16 to 23 s each on 8 vCPUs (AMD EPYC).", "r²SCAN+rVV10 single point, with a search for lower states, in our DFT code, 2 runs (54 atoms): 47 to 51 s each on 8 vCPUs (AMD EPYC).", "r²SCAN+rVV10 single point of a reference in our DFT code, 2 runs (2 to 4 atoms): 4 to 18 s each on 8 vCPUs (AMD EPYC, Intel Xeon)."]}